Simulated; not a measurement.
{"formula": "La2EuPt3Pb3", "space_group": "Amm2", "property": "Mössbauer parameters", "of": {"nucleus": "151Eu"}, "method": {"name": "r²SCAN", "program": "dft", "known_error": "In our tests its isomer shifts missed 26 measured ones by 1.3 mm/s on average, of a range of 14."}, "notes": ["The parameters are for atoms at rest. Velocities are for the γ ray of 21.54 keV. The coupling is eQVzz, for the ground level's tabulated quadrupole moment Q of +903 mb (Stone, IAEA, INDC(NDS)-0833, 2021).", "The isomer shift is against EuF₃, from the density at the nucleus by a straight line that is fitted to the measured shifts of 26 sites. It spreads the shifts of Eu(II) about half as widely again as they are measured. For Eu(III) it has held only in oxides and a fluoride. Beside Cl and Br, r²SCAN left that ion partly divalent, and its shift 4 mm/s too low. We haven't compared this nucleus's calculated couplings with measured ones.", "Spin–orbit coupling is left out, which can move the gradients at and beside Eu, Pt and Pb. In our tests it moved some heavy elements' by next to nothing, and Bi's in Bi₂Se₃ by over half.", "The gradients are those of the magnetic state, whose order, uneven filling of the orbitals or slight distortion can give a site a gradient or an asymmetry that the structure's symmetry forbids.", "In a metal, Eu that is really trivalent or of intermediate valence can come out too nearly divalent, with a shift that is several mm/s too low.", "The remaining notes are on the crystal's structure and ground state.", "r²SCAN puts Eu's filled 4f levels too high, which narrows the gap of a compound of divalent Eu or closes it, and its volume can be 5% too small.", "r²SCAN can choose the wrong magnetic order in a metal."], "values": {"sites": {"Eu": {"isomer_shift_mm_per_s": -8.2, "quadrupole_coupling_mm_per_s": 3.57, "Vzz_1e21_V_per_m2": 2.84, "asymmetry": 0.29, "Vzz_axis": "along c (towards a neighbouring Pt)"}}}, "structure": {"cell": {"a": 4.194, "b": 13.59, "c": 7.812}, "sites": [["La", "4d", 0, 0.2065, 0], ["Eu", "2a", 0, 0, 0.384], ["Pt", "2a", 0, 0, 0.8008], ["Pt", "4e", 0.5, 0.1717, 0.2888], ["Pb", "2b", 0.5, 0, 0.0538], ["Pb", "4e", 0.5, 0.124, 0.6634]], "relaxed_in": "r²SCAN", "starting_structure": "a calculated one from the Open Quantum Materials Database"}, "ground_state": {"method": "r²SCAN", "program": "dft", "energy_above_hull_meV_per_atom": 0, "magnetic_order": "antiferromagnetic"}, "notes_on_the_results": {"notes": ["No hyperfine field is given, since in our tests at Eu and Gd its contact part was 3 to 8 times the whole measured field."]}, "run_times": {"this_property": ["r²SCAN single point with electric field gradients, 2 runs (18 atoms, spin-polarised): 2.7 min (245 k-points) and 5.2 min (432 k-points) on 16 vCPUs (Intel Xeon)."]}}